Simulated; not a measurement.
{"formula": "CsRbMnCl4", "space_group": "P2_1/m", "property": "altermagnetism and spin splitting", "method": {"name": "r²SCAN+U+rVV10 (U = 1.7 eV on Mn)", "program": "dft", "known_error": "Its classing of a given order agreed with a second analysis for all 137 antiferromagnets in our tests, so it is as sure as the calculated order and structure."}, "notes": ["These values belong to the calculated collinear order, which may well not be the real one, and another order would have others.", "The remaining notes are on the crystal's structure and ground state.", "In our tests on five chlorides and bromides, the gap in r²SCAN with a U was up to 1.5 eV too narrow.", "r²SCAN+U+rVV10 can choose the wrong magnetic order, or give one to a crystal that really has none."], "caution": "The crystal's structure or ground state is in some doubt; see the notes after the results.", "values": {"is_altermagnet": false, "largest_spin_moment_within_a_sphere_μB": 4.28}, "structure": {"cell": {"a": 6.626, "b": 7.205, "c": 10.004, "beta": 112.37}, "sites": [["Cs", "2e", 0.1418, 0.25, 0.3992], ["Rb", "2e", 0.3106, 0.25, 0.977], ["Mn", "2e", 0.6716, 0.25, 0.7758], ["Cl", "2e", 0.8512, 0.25, 0.0328], ["Cl", "2e", 0.9157, 0.25, 0.6588], ["Cl", "4f", 0.5564, 0.489, 0.2798]], "relaxed_in": "r²SCAN+U+rVV10 (U = 1.7 eV on Mn)", "starting_structure": "a calculated one from the Alexandria database"}, "ground_state": {"method": "r²SCAN+U+rVV10", "program": "dft", "energy_above_hull_meV_per_atom": 38, "magnetic_order": "antiferromagnetic", "kind_of_order_is_decided_in_this_method": false}, "notes_on_the_results": {"notes": ["In the calculated order, spins are opposed in all of the Mn–Mn pairs at 6.10 Å and in all at 6.25 Å. The real crystal's pattern can be another.", "It isn't an altermagnet, since an inversion takes one spin's atoms to the other's, which makes the two spins' bands the same at every k-point. None of the orders that were searched is one.", "The remaining notes are on the crystal's structure and ground state.", "The crystal's relaxation moved far from the starting structure.", "The magnetic order is undecided, since the lowest states are too close to rank with confidence.", "The gap depends on the order: in r²SCAN+U+rVV10 and on the same k-points, another state, with a net moment of 5.0 μB per formula unit, has a gap that is 0.16 eV narrower."]}}